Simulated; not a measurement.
{"formula": "SrSnOTe", "space_group": "Pbcm", "property": "refractive index and optical absorption", "method": {"name": "r²SCAN+rVV10 by independent particles, moved to HSE06's gap, without excitons, local fields, phonons or spin–orbit coupling", "program": "dft", "known_error": "In our tests on 54 crystals with direct gaps over 1.2 eV, it missed the refractive index measured below the gap by 3% on average, while Abbe numbers were about a quarter too high, and absorption near the edge was often only half the measured."}, "notes": ["If p, d or f levels of Te form a band edge, spin–orbit coupling mixes them, which can brighten a weak or forbidden transition, though not one that parity forbids, and can shrink the spread between polarisations.", "The onsets share the error of HSE06's gap. In our tests on 150 semiconductors to which it gave 1 to 4 eV, HSE06 missed the measured gap by 0.3 eV on average, and was up to about 1 eV too narrow in ionic ones.", "The remaining notes are on the crystal's structure and ground state.", "The gap in r²SCAN+rVV10 is typically 20 to 30% too narrow, by our tests.", "With spin–orbit coupling a gap in r²SCAN+rVV10 is usually too narrow, so it needn't be nearer the real one than the gap without."], "caution": "Some of these results are doubtful; see the notes after them.", "values": {"refractive_index_at_long_wavelengths": 2.55, "electronic_permittivity": 6.52, "refractive_index_at_589_nm": 2.87, "refractive_index_at_589_nm_by_polarisation": {"along a": 3.07, "along b": 2.85, "along c": 2.69}, "birefringence_at_long_wavelengths": 0.249, "birefringence_at_589_nm": 0.379, "abbe_number": null, "onset_of_direct_absorption_at_1_per_μm_eV": 2.35, "onset_above_band_gap_eV": 0.58, "onset_of_direct_absorption_at_10_per_μm_eV": 2.84, "direct_absorption_at_589_nm_per_μm": 0.41, "efficiency_of_an_ideal_solar_cell_0.5_μm_thick_by_direct_absorption_percent": 15.5}, "structure": {"cell": {"a": 8.793, "b": 8.206, "c": 6.114}, "sites": [["Sr", "4d", 0.1911, 0.0472, 0.25], ["Sn", "4d", 0.4364, 0.387, 0.25], ["O", "4c", 0.3328, 0.25, 0], ["Te", "4d", 0.1807, 0.6041, 0.25]], "relaxed_in": "r²SCAN+rVV10", "starting_structure": "a calculated one from the Open Quantum Materials Database"}, "ground_state": {"method": "r²SCAN+rVV10", "program": "dft", "energy_above_hull_meV_per_atom": 131, "magnetic_order": "none"}, "notes_on_the_results": {"notes": ["Every transition is moved up by 0.37 eV, which makes the least direct gap 1.77 eV, as in HSE06. That is also its band gap.", "The transition across r²SCAN+rVV10's least direct gap, at Γ, is weak: its Kane energy 2|p|²/m is 0.22 eV, as a mean over polarisations (0.00 along a, 0.39 along b and 0.26 along c). That is summed over the 2 transitions within about 0.03 eV of the lowest. The first transition at that point whose mean Kane energy is 1 eV or more lies 1.74 eV higher.", "Direct absorption that is under 1 per μm, but can still matter in a thick piece, begins at the least direct gap of 1.77 eV.", "Some polarisation reaches 1 per μm at 2.30 eV, and at 2.46 eV all of them do, a spread of 0.16 eV. By axis, it is first reached at 2.46 eV along a, 2.31 eV along b and 2.30 eV along c.", "Up to 9 eV, the mean ε₂, smoothed by 0.1 eV, has peaks of 9.9 at 4.1 eV and 7.6 at 5.9 eV.", "Light of 589 nm lies above the direct gap, so the index there is the real part of a complex one, which we haven't tested and which can change fast with the wavelength. The mean index rises by 0.3761 from 656 to 486 nm, for an Abbe number of 5.0, which doesn't count, since the crystal absorbs at or near those wavelengths.", "Sunlight (AM1.5G) offers 20.4 mA/cm² above the band gap of 1.77 eV, of which a film 500 nm thick on a mirror, with no reflection at its front, absorbs 11.6. With only the radiative loss of a perfect absorber with that gap, a film's efficiency would be 15.5%.", "Spin–orbit coupling, which is left out, narrows the least direct gap by 0.19 eV, and may move the onsets by as much. The absorption at 589 nm could then be much stronger."]}, "run_times": {"this_property": ["HSE06 single point with band energies (16 atoms, 54 k-points, bands at 6 k-points): 60 s on 32 vCPUs (Intel Xeon).", "r²SCAN+rVV10 single point with independent-particle optics (16 atoms, 54 k-points, 191 bands, k·p interpolation between the k-points): 3.4 min on 4 vCPUs (Intel Xeon).", "r²SCAN+rVV10 single point with independent-particle optics (16 atoms, 54 k-points, 1 k-point for the optics, 45 empty bands): 63 s on 4 vCPUs (Intel Xeon).", "Together these used 50 vCPU-minutes."]}}